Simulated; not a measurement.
{"formula": "Ag2CdSiSe3S", "space_group": "Cm", "property": "point defect", "of": {"defect": "N on S's site"}, "method": {"name": "HSE06 supercell at one k-point, with the atoms held where r²SCAN+rVV10 left them after a search in PBEsol, and corrected for its size", "program": "VASP 6.6.1, with our DFT code for the band gap and the permittivities, and pydefect 0.10.1 for the correction", "known_error": "Only two deep acceptors' levels were checked, which were 0.06 and 0.13 eV deeper than measured."}, "notes": ["Charges from +1 to −1 were calculated, in a supercell of 48 atoms whose images lie 10.8 Å apart. There, at one mean-value k-point, away from Γ, VASP relaxed eight defect structures with PBEsol, and then, with r²SCAN+rVV10, the best at each charge that the defect held. A relaxation stops, often at its first step in the second functional, once it is predicted to gain under 4 meV more in the first or 8 meV in the second, and that gain is counted. One that runs out of steps may have up to 50 meV left. The size correction (after Kumagai and Oba) uses a static permittivity of 8.9 to 10.6 by axis.", "Only the nearest neighbours are listed, so longer bonds may be left out.", "The remaining notes are on the crystal's structure and ground state.", "r²SCAN+rVV10 puts Cu's and Ag's filled d levels too high, so such a compound's gap is typically 0.6 to 1.1 eV too narrow, and can close."], "caution": "Some of these results are doubtful; see the notes after them.", "structure": {"cell": {"a": 8.05, "b": 8.149, "c": 7.134, "beta": 123.69}, "sites": [["Ag", "4b", 0, 0.2303, 0], ["Cd", "2a", 0.5122, 0, 0.4839], ["Si", "2a", 1.0114, 0, 0.4836], ["Se", "2a", 0.6703, 0, 0.2408], ["Se", "4b", 0.1157, 0.2221, 0.7178], ["S", "2a", 0.1257, 0, 0.2758]], "relaxed_in": "r²SCAN+rVV10", "starting_structure": "a calculated one from the Open Quantum Materials Database"}, "values": {"host_band_gap_eV": 1.52, "stable_charges": [0, -1], "transition_levels": [{"charges": "0/-1", "above_valence_band_eV": null, "below_conduction_band_eV": null}]}, "ground_state": {"method": "r²SCAN+rVV10", "program": "our DFT code", "energy_above_hull_meV_per_atom": 43, "magnetic_order": "none"}, "notes_on_the_results": {"notes": ["VASP then ran HSE06 on three of the defect's structures and on the perfect cell, with the atoms held. Those are the states that were stable in r²SCAN or might become so, and the hybrid hasn't tested any other charge. The valence-band top is the perfect cell's highest level, moved by r²SCAN's step from its k-point to the true top, and the gap of 1.5 eV is HSE06's by our DFT code.", "A carrier that is widely spread in r²SCAN isn't shown to be localised in the hybrid. In so small a cell its exchange with itself and the size correction then make its level too deep, so that isn't settled. In our tests such acceptors came out 0.15 to 0.35 eV deeper than measured.", "As the Fermi level rises through the gap, the defect's charge goes from 0 to −1. (0/−1) isn't settled, and came out 0.21 eV above the valence-band top and 1.31 eV below the conduction-band bottom. No positive state was found to be stable in the gap (though the crossing (+1/0) lies only 0.23 eV inside the valence band).", "Counting from the valence-band top, the study from r²SCAN+rVV10's energies, in the same gap, has (0/−1) shallow, about 0.11 eV from the valence-band top by a hydrogen-like model.", "At a charge of −1, it has 1 Si at 1.66 Å, 1 Cd at 2.19 Å and 2 Ag at 2.20 Å, where S had 1 Si at 2.14 Å, 2 Ag at 2.49 Å and 1 Cd at 2.60 Å. At a charge of 0, with one unpaired electron, it has 1 Si at 1.68 Å, 2 Ag at 2.19 Å and 1 Cd at 2.23 Å, where S had 1 Si at 2.14 Å, 2 Ag at 2.49 Å and 1 Cd at 2.60 Å, and lies 0.3 Å off the site.", "At a charge of +1 at least one starting structure didn't settle, or rearranged the whole cell, and is left out."]}, "run_times": {"this_property": ["Our DFT code, r²SCAN single point, 2 runs (8 atoms): 14 s (60 k-points) and 16 s (200 k-points) on 4 vCPUs.", "Our DFT code, r²SCAN single point with band energies, 3 runs (8 atoms): from 15 s (128 k-points, bands at 10 k-points) to 46 s (128 k-points, bands at 173 k-points) on 4 vCPUs, summing to 81 s.", "Our DFT code, HSE06 single point with band energies (8 atoms, 75 k-points, bands at 2 k-points): 1.7 min on 16 vCPUs (AMD EPYC).", "Our DFT code, r²SCAN DFPT Γ-point phonons, permittivity and Born charges with their ground state (8 atoms, 128 k-points, 432-point k-mesh for the density and further k-points of its own for the field's response): 2.0 min on 16 vCPUs (AMD EPYC).", "pydefect, finite-size charge corrections, 10 runs: 2 to 4 s each on 4 vCPUs (AMD EPYC), summing to 30 s.", "Its runs, timed or not, include those on the perfect crystal, and the semilocal search for the defect's structures."]}}